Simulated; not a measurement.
{"formula": "Ac3Si2S8I", "space_group": "C2/c", "property": "point defect", "of": {"defect": "F on S's site", "site": ["S", "8f", 0.0702, 0.1467, 0.5416]}, "method": {"name": "HSE06 supercell at one k-point, with the atoms held where r²SCAN+rVV10 left them after a search in PBEsol, and corrected for its size", "program": "VASP 6.6.1, with our DFT code for the band gap and the permittivities, and pydefect 0.10.1 for the correction", "known_error": "Twenty donors' levels were 0.13 eV from measured ones on average, but the eight deeper than 0.1 eV were 0.3 off and the worst 1.2."}, "notes": ["Charges from +1 to −1 were calculated, in a supercell of 84 atoms whose images lie 11.1 Å apart. There, at one mean-value k-point, away from Γ, VASP relaxed 13 defect structures with PBEsol, and then, with r²SCAN+rVV10, the best at each charge that the defect held. A relaxation stops, often at its first step in the second functional, once it is predicted to gain under 4 meV more in the first or 8 meV in the second, and that gain is counted. One that runs out of steps may have up to 50 meV left. The size correction (after Kumagai and Oba) uses a static permittivity of 10.8 to 12.1 by axis. Of three sites it is on the one that is lowest at a charge of +1, by 0.15 and 0.25 eV in PBEsol. Its other charges were started only there, and on another site its levels may differ. Of the four sites that S has, only three were calculated.", "Only the nearest neighbours are listed, so longer bonds may be left out.", "The remaining notes are on the crystal's structure and ground state.", "The gap in r²SCAN+rVV10 is typically 20 to 30% too narrow, by our tests."], "caution": "Some of these results are doubtful; see the notes after them.", "structure": {"cell": {"a": 16.533, "b": 8.113, "c": 11.149, "beta": 98.15}, "sites": [["Ac", "4e", 0, 0.0891, 0.25], ["Ac", "8f", 0.1953, 0.3831, 0.6782], ["Si", "8f", 0.1599, 0.0374, 0.0304], ["S", "8f", 0.0702, 0.1467, 0.5416], ["S", "8f", 0.1457, 0.2379, 0.1461], ["S", "8f", 0.1515, 0.1042, 0.8459], ["S", "8f", 0.2223, 0.4313, 0.4146], ["I", "4e", 0, 0.5155, 0.25]], "relaxed_in": "r²SCAN+rVV10", "starting_structure": "a guess, made by putting other elements into another crystal's structure, and relaxing or resizing it with learned potentials"}, "values": {"host_band_gap_eV": 4.01, "stable_charges": [1, -1], "transition_levels": [{"charges": "+1/-1", "above_valence_band_eV": 2.82, "below_conduction_band_eV": 1.18}]}, "ground_state": {"method": "r²SCAN+rVV10", "program": "our DFT code", "energy_above_hull_meV_per_atom": 0, "magnetic_order": "none"}, "notes_on_the_results": {"notes": ["VASP then ran HSE06 on four of the defect's structures and on the perfect cell, with the atoms held. Those are the states that were stable in r²SCAN or might become so, and the hybrid hasn't tested any other charge. The valence-band top is the perfect cell's highest level, moved by r²SCAN's step from its k-point to the true top, and the gap of 4.0 eV is HSE06's by our DFT code. These values leave out spin–orbit coupling, which narrows the ground state's gap by 0.08 eV.", "As the Fermi level rises through the gap, the defect's charge goes from +1 to −1. (+1/−1) lies 2.82 eV above the valence-band top and 1.18 eV below the conduction-band bottom. It takes more than one electron at once (negative U), and there the charge 0 lies 0.70 eV higher.", "Counting from the valence-band top, the study from r²SCAN+rVV10's energies, in the same gap, has (+1/−1) at 2.76 eV.", "At a charge of +1, it has 1 Si at 1.69 Å and 1 Ac at 2.89 Å, where S had 1 Si at 2.12 Å and 1 Ac at 3.06 Å, and lies 0.6 Å off the site. At a charge of −1, it has 2 Ac at 2.49 Å, 1 S at 2.97 Å and 1 Si at 3.00 Å, where S had 1 Si at 2.12 Å and 1 Ac at 3.06 Å, and lies 1.5 Å off the site.", "HSE06 often makes so wide a gap too narrow, by a few tenths of an eV or, in the widest, by over 2 eV, so levels may lie further from one edge or both than is given, and one just inside the true gap may be missed."]}, "run_times": {"this_property": ["Our DFT code, r²SCAN single point (28 atoms, 18 k-points): 1.7 min on 4 vCPUs (Intel Xeon).", "Our DFT code, r²SCAN single point (28 atoms, 64 k-points): 20 s on 16 vCPUs (AMD EPYC).", "Our DFT code, r²SCAN single point with band energies, 4 runs (28 atoms): from 19 s (18 k-points, bands at 24 k-points) to 1.9 min (18 k-points, bands at 50 k-points) on 16 vCPUs, summing to 3.4 min.", "Our DFT code, HSE06 single point with band energies (28 atoms, 9 k-points, bands at 1 k-point): 5.7 min on 32 vCPUs (Intel Xeon).", "Our DFT code, r²SCAN DFPT Γ-point phonons, permittivity and Born charges with their ground state (28 atoms, 18 k-points, 144-point k-mesh for the field's response in a reduced basis): 85 min on 16 vCPUs (Intel Xeon).", "pydefect, finite-size charge corrections, 17 runs: 2 to 5 s each on 4 vCPUs, summing to 51 s.", "Its runs, timed or not, include those on the perfect crystal, and the semilocal search for the defect's structures."]}}